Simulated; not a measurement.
{"formula": "Ba3La2UAs6", "space_group": "C2/m", "property": "spin–orbit splittings at the band edges", "method": {"name": "r²SCAN with spin–orbit coupling", "program": "dft", "known_error": "In our tests on 11 semiconductors with no atom heavier than tellurium, r²SCAN's split-off energies were typically 5% under the measured ones (in Carrier and Wei, arXiv:cond-mat/0403409), while its gaps are usually too narrow, and its spin splittings have had only one test against measurement (Sakano et al., arXiv:1205.3005)."}, "notes": ["The bands, and so the gap, were made self-consistent with spin–orbit coupling, with no atom moved.", "The crystal has an inversion, which with time reversal keeps every level twofold, so no band's spins are split.", "Coordinates of k are in the reciprocal axes of the conventional cell."], "caution": "The crystal's structure or ground state is in some doubt; see the notes after the results.", "values": {"r²SCAN_gap_without_the_coupling_eV": 0.65, "r²SCAN_gap_with_the_coupling_eV": 0.55, "valence_top_at": "near k = (0.14, 1, 0.35)", "conduction_bottom_at": "zone-boundary point k = (0, 0, 0.5)", "valence_spin_splitting_meV": 0, "valence_spin_splitting_coefficient_α_eV_Å": 0, "conduction_spin_splitting_meV": 0, "conduction_spin_splitting_coefficient_α_eV_Å": 0}, "structure": {"cell": {"a": 7.632, "b": 13.202, "c": 7.884, "beta": 108.84}, "sites": [["Ba", "2a", 0, 0, 0], ["Ba", "4g", 0, 0.3286, 0], ["La", "4h", 0, 0.1659, 0.5], ["U", "2d", 0, 0.5, 0.5], ["As", "4i", 0.2658, 0, 0.7109], ["As", "8j", 0.2226, 0.3469, 0.7092]], "relaxed_in": "r²SCAN+rVV10", "starting_structure": "a calculated one from the Alexandria database"}, "ground_state": {"method": "r²SCAN+rVV10", "program": "dft", "energy_above_hull_meV_per_atom": 41, "magnetic_order": "none"}, "notes_on_the_results": {"notes": ["Without the coupling, neither edge is a threefold level that lies clear of the other bands, so no split-off energy is given.", "The remaining notes are on the crystal's structure and ground state.", "At its size, the gap in r²SCAN+rVV10 is typically 20 to 40% too narrow, by our tests, and can be under half the real one."]}, "run_times": {"this_property": ["r²SCAN single point, 2 runs (12 atoms): 14 s (3×3×3 k-mesh) and 34 s (96 k-points) on 4 vCPUs (Intel Xeon).", "r²SCAN single point with band energies, 2 runs (12 atoms, 63 k-points): 12 s (bands at 95 k-points) and 20 s (bands at 49 k-points) on 16 vCPUs.", "r²SCAN+SOC single point with band energies (12 atoms, 36 k-points, with a search for the band edges over many further k-points): 18 s on 16 vCPUs (AMD EPYC).", "Together these used 17 vCPU-minutes."]}}